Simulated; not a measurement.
{"formula": "Ca2WMoO6", "space_group": "P2_1/c", "property": "refractive index and optical absorption", "method": {"name": "r²SCAN+U by independent particles, moved to HSE06's gap, without excitons, local fields, phonons or spin–orbit coupling", "program": "dft", "known_error": "We have no test on magnets, and in our tests on 54 other crystals with direct gaps over 1.2 eV, it missed the refractive index measured below the gap by 3% on average."}, "notes": ["In a magnet one shift for all transitions is crude, and those within an ion's own shell, which colour many such crystals, are missing. Its magnetic order, with its orbitals, has less symmetry than the given structure, and so adds to any difference between polarisations. Domains, or warmth, would average that part out. If p, d or f levels of W form a band edge, spin–orbit coupling mixes them, which can brighten a weak or forbidden transition, though not one that parity forbids, and can shrink the spread between polarisations.", "Spin–orbit coupling, which is left out, may change the gap and this spectrum.", "The onsets share the error of HSE06's gap. In our one test on a magnet of a 4d or 5d metal HSE06's gap was about 2 eV wider than the measured one, and in 44 magnetic insulators of 3d metals it missed by 0.7 eV on average.", "The remaining notes are on the crystal's structure and ground state.", "The gap in r²SCAN+U may be too narrow, but a U on Mo or W can also open a gap in a crystal that is really a metal.", "The magnetic orders were compared without spin–orbit coupling, which is strong on W, and can change which is lowest.", "r²SCAN+U can choose the wrong magnetic order, or give one to a crystal that really has none."], "caution": "Some of these results are doubtful; see the notes after them.", "values": {"refractive_index_at_long_wavelengths": 2.35, "electronic_permittivity": 5.55, "refractive_index_at_589_nm": 2.52, "refractive_index_at_589_nm_by_polarisation": {"nearly perpendicular to the ab plane": 2.28, "at 43° from a": 2.39, "at 43° from b": 2.86}, "birefringence_at_long_wavelengths": 0.09, "birefringence_at_589_nm": 0.579, "abbe_number": null, "onset_of_direct_absorption_at_1_per_μm_eV": 1.59, "onset_above_band_gap_eV": 0.44, "onset_of_direct_absorption_at_10_per_μm_eV": 2.45, "direct_absorption_at_589_nm_per_μm": 1.3, "efficiency_of_an_ideal_solar_cell_0.5_μm_thick_by_direct_absorption_percent": 20.9}, "structure": {"cell": {"a": 5.447, "b": 5.655, "c": 9.563, "beta": 124.41}, "sites": [["Ca", "4e", 0.2398, 0.0529, 0.7508], ["W", "2a", 0, 0, 0], ["Mo", "2d", 0.5, 0, 0.5], ["O", "4e", 0.1322, 0.2094, 0.44], ["O", "4e", 0.2418, 0.6903, 0.4555], ["O", "4e", 0.3421, 0.041, 0.2425]], "relaxed_in": "r²SCAN+U (U = 3 eV on W and 2.7 eV on Mo)", "starting_structure": "a calculated one from the Alexandria database"}, "ground_state": {"method": "r²SCAN+U", "program": "dft", "energy_above_hull_meV_per_atom": 20, "magnetic_order": "antiferromagnetic"}, "notes_on_the_results": {"notes": ["Every transition is moved down by 0.18 eV, which makes the least direct gap 1.33 eV, as in HSE06. The band gap in HSE06 is 1.16 eV, and without phonons nothing is absorbed between the two.", "The transition across r²SCAN+U's least direct gap is forbidden or nearly so: its Kane energy 2|p|²/m is under 0.01 eV. No transition at that point up to 3.0 eV higher has a mean Kane energy of 1 eV.", "Some polarisation reaches 1 per μm at 1.45 eV, and at 1.61 eV all of them do, a spread of 0.17 eV. The first polarisation lies at 34° from a and the last at 54° from a, 81° apart. In between, the strongest absorption falls back to 1.1 per μm, at 1.56 eV.", "Up to 8 eV, the mean ε₂, smoothed by 0.1 eV, has peaks of 1.3 at 1.8 eV, 3.5 at 2.6 eV, 4.6 at 5.2 eV and 4.5 at 7.0 eV.", "Light of 589 nm lies above the direct gap, so the index there is the real part of a complex one, which we haven't tested and which can change fast with the wavelength. The mean index rises by 0.4489 from 656 to 486 nm, for an Abbe number of 3.4, which doesn't count, since the crystal absorbs at or near those wavelengths.", "Sunlight (AM1.5G) offers 42.0 mA/cm² above the band gap of 1.16 eV, of which a film 500 nm thick on a mirror, with no reflection at its front, absorbs 26.6 by direct transitions. With only the radiative loss of a perfect absorber with that gap, a film's efficiency would be 20.9%.", "HSE06 can hold up moments and open a false gap in a compound of a 4d or 5d metal that is really a metal, as many ruthenates and molybdates are.", "The remaining notes are on the crystal's structure and ground state.", "The lowest calculated mixture of competing phases rests on the fitted energy of Mo, with which that metal's compounds are usually off by 0.1 eV for each of its atoms, and seldom by over 0.3. Alloys and other metal-rich compounds of Mo are left out in r²SCAN+U, and one of them might lower the mixture.", "In its magnetic order, a distortion shifts atoms by up to 0.03 Å, which is averaged out in the structure that is given."]}, "run_times": {"this_property": ["HSE06 single point with band energies, 2 runs (40 atoms, 16 k-points, bands at 1 k-point, spin-polarised): 63 to 73 s each on 32 vCPUs (AMD EPYC).", "PBEsol+U single point, 2 runs (40 atoms, 8 k-points, spin-polarised): 17 to 26 s each on 4 vCPUs (AMD EPYC).", "PBEsol+U search for the lowest filling of the orbitals (40 atoms, 8 k-points, spin-polarised, light settings): 3.9 min on 4 vCPUs (AMD EPYC).", "r²SCAN+U single point with independent-particle optics (40 atoms, 90 k-points, 357 bands, k·p interpolation between the k-points, spin-polarised): 4.6 min on 16 vCPUs (AMD EPYC).", "r²SCAN+U single point with independent-particle optics (40 atoms, 90 k-points, 1 k-point for the optics, 135 empty bands, spin-polarised): 3.3 min on 16 vCPUs (Intel Xeon).", "Together these used 3.6 vCPU-hours."]}}